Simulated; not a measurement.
{"film": "amorphous In–Zn oxide (In:Zn = 1:1)", "defect": "two H in an oxygen vacancy", "method": "Plane-wave PAW DFT in VASP 6.6.1, with the potentials In_d, Ga_d_GW, Zn, O and H, at 450 eV, in a periodic amorphous cell of about 72 metal atoms, made self-consistent at the one k-point (¼, ¼, ¼). Each run begins with a rough one in PBEsol, which in a charged cell gives a BRMIX warning, as it starts from neutral atoms. Every run is a single point at a structure that r²SCAN relaxed in our DFT code, in a cell that a learned potential had quenched. A defect's structure is a minimum from a search about one site. It needn't be the lowest there, nor its charge the stable one. The cell has one defect for about 100 O, and a uniform background cancels any charge. Its O are matched to the perfect film's by the least movement, which also names any vacant site, and a distance from the defect is from the nearest of that site and its H. r²SCAN and LAK are meta-GGAs, and HSE06 is a screened hybrid. A shift is a core electron's binding energy, as XPS sees it, less its element's mean in the perfect cell. An initial-state shift has no hole, and is that of the depth of r²SCAN's 1s level, for the metals too. A shift with the hole comes from the cost in total energy of taking an electron from one atom's O 1s, In 3d, Ga 2p or Zn 2p shell and out of the cell, while the valence electrons relax, without spin, and the atoms and the other core electrons are held. That cost less the 1s level's depth is set against its mean over eight O, or two atoms of that metal, drawn at random from the perfect cell, and the difference is added to the initial-state shift. A defect's cell is aligned with the perfect one on the levels of the half of the atoms that lie furthest from the defect. The atoms described are any hydroxyl's O, the nearest metal to any H on metal and, where electrons are trapped, the nearby metal or pair of metals whose spheres gain most s electrons in r²SCAN. Beside an H, those must also match the metals that hold the electrons in our DFT code. If that leaves no O or no metal, the most changed one is added, which is that within 4 Å whose 1s level the defect moves most, up or down. In, Ga and Zn count as bonded to O within 2.65, 2.35 and 2.5 Å, and to H within 2.45, 2.2 and 2.25, and H to O within 1.3.", "film's_making": "The film is modelled by 7 cubic, periodic and stoichiometric cells of 162 atoms, with no surface and no hydrogen of their own. A learned potential cooled each from a melt, at 10 K/ps from 1,900 to 700 K, at no pressure. 5 more of this film's cells were dropped for beginning to crystallise. r²SCAN relaxed the cells to zero pressure, though a cube keeps a shear stress of about 1 GPa, and aged them: it put a vacancy (neutral, and +2) or a proton at each O, or a hydride beside each metal atom, relaxed, undid that and relaxed again, and kept any form that was over 0.04 eV lower with no O–O or metal–metal bond. A wider search can still find lower ones. A sputtered or ALD film isn't made so, and its structure may differ.", "known_errors": "An initial-state shift can have the wrong sign beside a defect: in our first 450 or so defects, r²SCAN's hole added 0.4 to 1.0 eV at a hydroxyl, and took 0.3 to 1.0 eV from a metal with trapped electrons, 0.2 ± 0.1 from a hydride's metal and 0.1 ± 0.2 from an O beside a vacancy. Beside a charged defect that was alone, with no free carriers, the shifts would be roughly 0.2 eV higher for each positive charge and lower for each negative one, which can be 100% of them, and that isn't added. The few drawn atoms leave the zero of the shifts with a hole unsure by about 0.04 eV, or 8% of a shift of 0.5 eV. In five defects' cells, a cutoff of 600 eV or four k-points moved r²SCAN's shifts by at most 0.01 eV, or 2% of their mean size. Between gases, such shifts were within about 5% of those of PySCF with all electrons, though each metal had only two or three gases. No larger cell was tried, and no second code has repeated a film.", "lab_check": "Against hydroxyls' measured O 1s shifts in eight crystalline hydroxides and oxyhydroxides, r²SCAN's were 14% (0.16 eV) off on average, mostly too small, which passes our bar of 25%. LAK's and HSE06's were 12% off. In amorphous InGaZnO₄, ZnGa₂O₄ and ZnAl₂O₄, seven separations of O 1s from a metal's line, less the same in that metal's own oxide, were 92% (0.23 eV) off in r²SCAN, which misses that bar, though the sources themselves scatter by 0.1 to 0.3 eV. The shifts of metal–metal bonds in GaSe and InSe had the right sign and were 33% too small, but are too few for a test. No shift at a vacancy or a hydride was checked.", "series": "XPS shifts: pairs of H in oxygen vacancies in amorphous In–Zn oxide (In:Zn = 1:1)", "cell": {"name": "cell 1, site 97", "atoms_with_no_defect": "In36 Zn36 O90", "side_Å": 12.82, "film's_density_g/cm³": 6.32}, "charge": "0", "hydrogen_is": "two H on metals", "metals_about_the_vacant_site_in_the_perfect_film": "In2Zn", "atoms_within_4_Å_of_the_defect_or_described_below,_by_their_numbers_in_this_cell,_xyz_in_Å": "the vacant site: 0.66 -0.22 -1.76; H 161: 0.00 0.00 0.00; H 162: 1.39 -0.62 -2.03; Zn 57: -0.87 0.70 -1.16; In 21: 0.87 -2.12 -1.16; Zn 37: 0.58 1.20 1.37; In 34: 2.02 1.38 -1.98; O 158: -0.78 0.55 -3.31; O 117: 3.81 0.06 -1.65; O 151: 2.24 1.44 0.15; O 79: -1.39 2.04 1.17; O 90: 0.32 -2.63 0.78; O 140: -1.28 -2.21 -1.78; O 82: 0.55 -0.08 2.76; O 92: -2.38 -0.77 1.31; O 102: -0.11 2.49 -1.52; Zn 38: 3.95 -1.84 -1.56; O 78: 1.78 1.52 -4.02; In 20: -0.77 -1.60 2.39; O 81: 1.02 -3.54 -2.80; O 160: -2.75 0.17 -1.29; In 16: 0.51 0.04 -4.89; Zn 43: -2.61 -1.72 -0.37; O 72: 2.78 -3.12 -0.63; O 145: 2.08 -1.22 -5.13; In 28: -2.26 -0.94 -3.25; Zn 51: -0.71 2.57 -3.35; In 24: -3.30 1.11 0.88; O 111: 3.87 -3.00 -3.17; In 9: 2.24 -3.22 -4.62; O 124: 1.15 2.98 2.16; Zn 42: 4.16 1.03 0.15; In 25: -1.19 3.72 -0.08", "about_this_form": ["The film doesn't go back once this defect is undone, so its changes include a lasting rearrangement."], "atoms": [{"line": "O 1s of atom 102", "is": "the most changed O within 4 Å", "neighbours_(and_how_many_O_each_metal_has)": "Zn at 1.93 Å (4 O), Zn at 1.98 Å (3 O), In at 2.18 Å (5 O), In at 2.44 Å (5 O)", "from_the_defect_Å": 2.83, "in_the_perfect_film": "Zn at 1.87 Å (4 O), Zn at 2.00 Å (4 O), In at 2.23 Å (5 O), In at 2.40 Å (6 O)", "moved_from_there_Å": 0.2, "initial-state_shift_in_r²SCAN_eV": 0.18, "of_which_the_change_from_the_perfect_film_eV": 0.33, "shift_with_the_hole_eV": {"r²SCAN": 0.09, "LAK": 0.08, "HSE06": 0.07}}, {"line": "Zn 2p of atom 57", "is": "the nearest metal to an H on metal", "neighbours": "O at 1.96, 1.98 and 2.15 Å; H at 1.61 Å; nearest metal Zn at 2.89 Å", "from_the_defect_Å": 1.61, "in_the_perfect_film": "O at 1.95, 1.96, 2.00 and 2.04 Å; nearest metal Zn at 3.03 Å", "moved_from_there_Å": 0.15, "initial-state_shift_in_r²SCAN_eV": 0.76, "of_which_the_change_from_the_perfect_film_eV": 0.67, "shift_with_the_hole_eV": {"r²SCAN": 0.34, "LAK": 0.34, "HSE06": 0.29}}, {"line": "In 3d of atom 21", "is": "the nearest metal to an H on metal", "neighbours": "O at 2.08, 2.18, 2.22 and 2.24 Å; H at 1.80 Å; nearest metal Zn at 3.00 Å", "from_the_defect_Å": 1.8, "in_the_perfect_film": "O at 2.05, 2.09, 2.15, 2.19 and 2.28 Å; nearest metal Zn at 2.96 Å", "moved_from_there_Å": 0.1, "initial-state_shift_in_r²SCAN_eV": 0.33, "of_which_the_change_from_the_perfect_film_eV": 0.31, "shift_with_the_hole_eV": {"r²SCAN": 0.18, "LAK": 0.17, "HSE06": 0.18}}], "other_atoms_within_4_Å": {"columns": "the atom (and its neighbours), its distance from the defect in Å, its initial-state shift in r²SCAN, and the change in that from the perfect film, in eV", "rows": ["Zn 37 (4 O and 1 H, was 4 O) 1.91 -0.14 0.00", "In 34 (5 O and 1 H, was 6 O) 2.10 0.49 0.48", "O 158 (In2Zn2, was In3Zn) 2.25 0.09 0.11", "O 117 (In2Zn2) 2.54 0.14 -0.10", "O 151 (In2Zn2) 2.67 0.15 -0.02", "O 79 (In3Zn, was In2Zn2) 2.73 0.17 0.02", "O 90 (In3Zn) 2.77 0.02 0.03", "O 140 (In2Zn2) 2.78 0.09 0.16", "O 82 (InZn2) 2.82 -0.55 -0.19", "O 92 (In2Zn2) 2.83 -0.40 0.06", "Zn 38 (4 O) 2.87 0.03 0.07", "O 78 (In3, was In3Zn) 2.95 -0.17 -0.28", "In 20 (6 O) 2.98 -0.61 0.03", "O 81 (In3Zn) 3.04 -0.07 -0.04", "O 160 (In2Zn3) 3.04 0.05 0.01", "In 16 (5 O) 3.06 0.18 -0.11", "Zn 43 (4 O) 3.14 -0.03 0.08", "O 72 (In3Zn) 3.19 -0.38 -0.02", "O 145 (In3) 3.23 -0.24 -0.05", "In 28 (6 O) 3.35 0.02 -0.12", "Zn 51 (4 O) 3.50 0.21 0.03", "In 24 (6 O) 3.59 -0.07 0.22", "O 111 (In3Zn) 3.61 -0.06 0.02", "In 9 (6 O) 3.76 -0.36 0.01", "O 124 (In2Zn, was In3Zn) 3.85 -0.33 -0.19", "Zn 42 (4 O) 3.89 0.22 0.00", "In 25 (5 O) 3.91 -0.20 0.05"]}, "initial-state_shifts_in_r²SCAN_of_the_cell's_89_O": {"mean_change_from_the_perfect_film_of_the_16_within_4_Å_eV": -0.01, "greatest_eV": {"here": 0.6, "at_the_same_sites_in_the_perfect_film": 0.59}, "number_over_+0.8_eV": {"here": 0, "at_the_same_sites_in_the_perfect_film": 0}}, "mean_seconds_for_one_hole_on_16_vCPUs,_with_the_last_two_starting_from_r²SCAN's_orbitals": {"the start in PBEsol": 248, "r²SCAN": 527, "LAK": 603, "HSE06": 2454}, "run_times": ["r²SCAN ground state, with core levels and field gradients, in VASP, 2 runs (162 to 163 atoms): 429 to 546 s each on 16 vCPUs (AMD EPYC, Intel Xeon).", "single points with a core hole in r²SCAN, then LAK, then HSE06, in VASP, 3 runs (163 atoms): 2,871 to 4,493 s each on 16 vCPUs (AMD EPYC, Intel Xeon).", "LAK ground state, with core levels and field gradients, in VASP (163 atoms): 467 s on 16 vCPUs (AMD EPYC).", "HSE06 ground state, with core levels and field gradients, in VASP (163 atoms): 3,148 s on 16 vCPUs (Intel Xeon)."]}